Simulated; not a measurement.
{"step": "Hf(NH2)CpCl* → HfCp(NH)Cl* + H*", "abbreviations": {"Cp": "cyclopentadienyl, C5H5"}, "face": "HfN(100)", "about": "Part of a network of reactions for the thermal atomic layer deposition of HfN on itself. The slab was cut from the crystal at rev-vdW-DF2's lattice (a = 4.529 Å), and is 6.9 Å thick, with its lowest 50% of atoms held and Hf and N outermost. In rev-vdW-DF2 it had the lowest surface energy of 6 endings with the film's own formula, of 6 low-index faces that aren't polar, each in its smallest cell. In rev-vdW-DF2's tests of this slab with Cl, CO and an adatom, a finer k-mesh than the energies' moved an energy of adsorption by up to 0.02 eV (1.1%), a wider cell (where the site was the same) by 0.01 eV (0.6%), and more held layers by 0.07 eV (3.0%), where the percentages are of those energies' mean size. Its low work function can bring the program's warning of density in the vacuum, but 7.5 Å more vacuum moved the energies of NH₃, NH₂ and Br by at most 0.001 eV (0.1% of their binding). Vibrations are taken on a rigid slab, so by the reduced mass the stretch of a bond to one of its N, other than H's, can be a quarter or more too low.", "method": "Plane-wave PAW DFT in our DFT code. rev-vdW-DF2 made the structures and vibrations, from starts that learned potentials proposed, and r²SCAN+rVV10, optB88-vdW and RPBE are single points on those structures. optB88-vdW is close kin to rev-vdW-DF2, so their agreement shows little, and RPBE has no dispersion, so it binds large fragments too weakly. A star marks what is adsorbed. Each fragment is alone in its cell on a clean face, where a film that grows is crowded and rough. Energies are electronic, with no zero-point energy unless they say so. The slab is Hf40N40, with its lowest 40 atoms held, in a cell of 1.03 nm² by 25 Å, with a dipole correction. Its k-mesh is 2×2 shifted for structures and 3×3 for energies, which are extrapolated from a Gaussian smearing of 0.2 eV. Each energy had a search for lower electronic states. rev-vdW-DF2's also tested for a magnet, and the other methods have spin only where it found one. Wavenumbers are with the slab held still, so by the reduced mass the stretch of a bond to one of its atoms is too low, by up to about half where that atom is much the lighter. Reactants and products are each at their lowest found, and apart, from runs that aren't among those timed here. Atoms count as bonded within 1.22 times the sum of their covalent radii plus 0.1 Å, and hollows of different stacking aren't told apart.", "search": "The learned potential PET-MAD began 18 scans and 40 guesses with the bonds half made, and refined the lowest, which it also tried at 24 other places. Another learned potential climbed from 32 copies of the lowest tops. DFT tried 3 of the lowest paths, and a lower one may exist. Moves between sites and conformers are taken to be faster than the step. One calculator jumped between all these structures, which is the likely cause of any warning on its trajectory's energy.", "known_errors": ["Against 15 barriers of small molecules on Ru, Rh, Ir and NiAl, derived from measurements (three are those of functionals that match molecular beams, one of them RPBE), the mean absolute error was 0.41 eV (46% of the mean size) in rev-vdW-DF2, 0.50 (55%) in r²SCAN+rVV10, 0.35 (39%) in optB88-vdW and 0.16 (18%) in RPBE. On average rev-vdW-DF2 put the 7 from the gas 0.56 eV (77%) too low, the 5 splittings on the surface 0.29 eV (31%) too low and the 3 recombinations 0.28 eV (22%) too high. In rev-vdW-DF2, 29 differences between them of over 0.2 eV (0.87 on average) were 58% off, and 86% had the right sign. So rev-vdW-DF2 missed our pass mark (0.2 eV and 25%, with differences under 50% off and 85% right in sign). RPBE met it. Trends between faces are barely tested. No measured case had a halogen, a precursor or a large ligand, or was on Mo or a silicide.", "In all 26 whole reactions that were checked against tabulated enthalpies (of metal halides, carbonyls and RuO₄), all four methods put the way from the gaseous precursor to the film too far uphill, by a mean 1.6 to 1.9 eV a molecule (47% to 57% of the mean size). Their spread doesn't show this error, and how it's shared among the steps is unknown.", "A random 162 steps were searched again on PET-MAD alone, about three times as hard and from another seed. In rev-vdW-DF2 its top was over 0.1 eV lower (about 14% of a typical barrier) in 24, and that much higher in 11. Only 10 of the lower ones were converged saddles that lead to the products, and those were at most 0.5 eV lower.", "As a test of the program alone, VASP made r²SCAN+rVV10 single points on the same structures for 1099 steps of smaller fragments without spin. Its barriers differed from our DFT code's by a mean 0.004 eV (0.6% of their mean size), and by at most 0.03."], "outcome": "The top is a saddle that was converged on DFT's forces, with a negative curvature along its mode. DFT relaxations from its two sides gave the structures before and after it. Those could stop at 0.05 eV/Å, so either may be a shelf and no true minimum.", "top_above_the_reactants_eV": {"rev-vdW-DF2": 0.98, "r²SCAN+rVV10": 0.97, "optB88-vdW": 0.97, "RPBE": 0.87, "range": "0.11 eV, 12% of their mean size (0.01 eV without RPBE)"}, "reaction_energy_eV": {"rev-vdW-DF2": -0.36, "r²SCAN+rVV10": -0.56, "optB88-vdW": -0.49, "RPBE": -0.48, "range": "0.20 eV, 42% of their mean size (0.20 eV without RPBE)", "signs": "agree"}, "rates": {"about": "By transition-state theory, at kT/h over the highest in free energy of the top and the two sides, with no tunnelling, diffusion or count of equivalent paths. Where two fragments meet, a constant is per site, and is to be multiplied by both coverages. The adsorbate's atoms vibrate harmonically on a rigid slab, with imaginary modes and those under 50 cm⁻¹ raised to that, which understates the entropy of what is loosely bound.", "°C": [200, 300, 400], "forward": {"rev-vdW-DF2_zero_point_change_to_the_top_eV": -0.15, "rev-vdW-DF2_prefactor_over_the_top_at_300_°C_per_s": "7.4e+12", "log10_rate_constant_per_s": {"rev-vdW-DF2": [4.0, 5.6, 6.7], "r²SCAN+rVV10": [4.1, 5.7, 6.8], "optB88-vdW": [4.0, 5.6, 6.7], "RPBE": [5.2, 6.6, 7.5], "range": [1.2, 1.0, 0.8], "range_without_RPBE": [0.1, 0.1, 0.1]}}, "backward": {"rev-vdW-DF2_zero_point_change_to_the_top_eV": 0.02, "rev-vdW-DF2_prefactor_over_the_top_at_300_°C_per_s": "1.0e+13", "log10_rate_constant_per_s": {"rev-vdW-DF2": [-1.5, 1.0, 2.8], "r²SCAN+rVV10": [-3.5, -0.6, 1.4], "optB88-vdW": [-2.8, 0.0, 1.9], "RPBE": [-1.5, 1.0, 2.8], "range": [2.0, 1.6, 1.4], "range_without_RPBE": [2.0, 1.6, 1.4]}}}, "in_rev-vdW-DF2": {"apart": {"Hf(NH2)CpCl*": "Hf to 4 Hf and 1 N; Cl to 1 Hf; N to 1 Hf", "HfCp(NH)Cl*": "Hf to 4 Hf and 1 N; Cl to 1 Hf; N to 1 Hf", "H*": "H to 1 Hf"}, "along_the_path": {"before": {"eV_against_the_top_on_the_structures_mesh": -0.94, "parting_N13–H14_Å": 1.02, "bonded": "Hf to 4 Hf and 1 N; Cl to 1 Hf; N to 1 Hf"}, "top": {"eV_against_the_top_on_the_structures_mesh": 0.0, "parting_N13–H14_Å": 1.35, "bonded": "Hf to 4 Hf and 1 N; Cl to 1 Hf; N to 1 Hf"}, "after": {"eV_against_the_top_on_the_structures_mesh": -1.8, "parting_N13–H14_Å": 2.87, "bonded": "Hf to 4 Hf and 1 N; Cl to 1 Hf; N to 1 Hf; H to 1 Hf"}}, "at_the_top": {"bonds_to_the_slab_Å": {"Hf1–N(s)": [2.28], "Hf1–Hf(s)": [3.14, 3.24, 3.3, 3.41], "Cl12–Hf(s)": [2.55], "N13–Hf(s)": [2.18]}, "own_bonds_Å": {"Hf1–C2": 2.52, "Hf1–C4": 2.5, "C2–C4": 1.42, "Hf1–C6": 2.48, "C4–C6": 1.43, "Hf1–C8": 2.49, "C6–C8": 1.43, "Hf1–C10": 2.52, "C2–C10": 1.42, "C8–C10": 1.42, "Hf1–Cl12": 2.62, "Hf1–N13": 2.1, "Hf1–H14": 2.0, "N13–H14": 1.35}, "bader_charge_e": -0.64, "bader_charges_e": {"Hf1": 1.7, "C2": -0.14, "C4": -0.18, "C6": -0.17, "C8": -0.15, "C10": -0.14, "Cl12": -0.73, "N13": -1.3}, "work_function_eV": {"clean": 2.87, "with_it": 3.17}, "d_band_centre_of_the_bonded_atoms_when_clean_eV": 1.44, "largest_move_of_a_slab_atom_Å": 0.2, "wavenumbers_cm-1": "1445i 32 51 53 74 88 100 117 195 229 239 267 274 289 414 525 551 598 599 708 745 767 774 823 831 846 868 991 997 1034 1045 1051 1112 1241 1345 1359 1414 1421 1440 3102 3129 3139 3149 3156 3418", "structure_Å": "Hf1 0.00 0.00 2.28; C2 1.62 -0.43 4.17; H3 2.51 0.19 4.23; C4 1.49 -1.64 3.44; H5 2.29 -2.16 2.92; C6 0.15 -2.10 3.59; H7 -0.27 -3.02 3.20; C8 -0.54 -1.16 4.42; H9 -1.58 -1.22 4.71; C10 0.37 -0.13 4.77; H11 0.14 0.75 5.37; Cl12 1.10 2.37 2.51; N13 -1.96 0.73 2.17; H14 -1.87 -0.59 1.85; H15 -2.62 0.83 2.94; Hf(s) 2.05 -0.83 -0.08; Hf(s) -1.04 -1.87 -0.02; Hf(s) 1.03 2.28 -0.04; Hf(s) -2.08 1.25 0.06; N(s) -0.02 0.25 0.02"}}, "run_times": ["a search for a fragment's poses with the learned potential PET-MAD (95 atoms): 934 s on 16 vCPUs (Intel Xeon).", "a search for a step's saddles with the learned potential PET-MAD (95 atoms): 1,195 s on 16 vCPUs (AMD EPYC).", "rev-vdW-DF2 search for a saddle and its ends in our DFT code, with the learned potential PET-MAD choosing the steps, 2 runs (95 atoms): 637 to 1,417 s each on 16 vCPUs (AMD EPYC, Intel Xeon).", "rev-vdW-DF2 relaxation of a slab in our DFT code (80 atoms): 41 s on 16 vCPUs (AMD EPYC).", "rev-vdW-DF2 single point on a slab in our DFT code, with a search for lower electronic states, 3 runs (80 to 95 atoms): 50 to 4,260 s each on 16 vCPUs (AMD EPYC, Intel Xeon).", "r²SCAN+rVV10 single point on a slab in our DFT code, with a search for lower electronic states, 2 runs (80 to 95 atoms): 185 to 212 s each on 16 vCPUs (AMD EPYC).", "optB88-vdW single point on a slab in our DFT code, with a search for lower electronic states, 2 runs (80 to 95 atoms): 68 to 194 s each on 16 vCPUs (AMD EPYC, Intel Xeon).", "RPBE single point on a slab in our DFT code, with a search for lower electronic states, 2 runs (80 to 95 atoms): 60 to 94 s each on 16 vCPUs (AMD EPYC, Intel Xeon).", "searches for saddles and their ends with a learned potential, and not DFT (95 atoms): 19 s on one shared H100.", "rev-vdW-DF2 force constants of an adsorbate by finite differences in our DFT code, 3 runs (95 atoms): 507 to 1,114 s each on 16 vCPUs (AMD EPYC, Intel Xeon)."]}